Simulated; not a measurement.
{"formula": "InBr", "space_group": "I4_1/amd", "property": "refractive index and optical absorption", "method": {"name": "r²SCAN+rVV10 by independent particles, moved to HSE06's gap, without excitons, local fields, phonons or spin–orbit coupling", "program": "dft", "known_error": "In our tests on 54 crystals with direct gaps over 1.2 eV, it missed the refractive index measured below the gap by 3% on average, while Abbe numbers were about a quarter too high, and absorption near the edge was often only half the measured."}, "notes": ["The onsets share the error of HSE06's gap. In our tests on 31 oxides and halides of Zn, Cd, Ga, In, Ge, Sn or Sb, HSE06's gap was nearly always narrower than the measured one, by 0.55 eV on average.", "Coordinates of k are in the reciprocal axes of the conventional cell.", "The remaining notes are on the crystal's structure and ground state.", "The gap of a halide in r²SCAN+rVV10 is typically 25 to 35% too narrow, by our tests."], "caution": "Some of these results are doubtful; see the notes after them.", "values": {"refractive_index_at_long_wavelengths": 2.7, "electronic_permittivity": 7.31, "refractive_index_at_589_nm": 3.23, "refractive_index_at_589_nm_by_polarisation": {"across c": 3.28, "along c": 3.11}, "birefringence_at_long_wavelengths": 0.021, "birefringence_at_589_nm": 0.17, "abbe_number": null, "onset_of_direct_absorption_at_1_per_μm_eV": 1.86, "onset_above_band_gap_eV": 0.51, "onset_of_direct_absorption_at_10_per_μm_eV": 2.68, "direct_absorption_at_589_nm_per_μm": 3.7, "efficiency_of_an_ideal_solar_cell_0.5_μm_thick_by_direct_absorption_percent": 18.7}, "measured": ["Measured on InBr (Cmcm): electronic permittivity 6.5."], "structure": {"origin_choice": 2, "cell": {"a": 4.516, "c": 24.469}, "sites": [["In", "8e", 0, 0.25, 0.0523], ["Br", "8e", 0, 0.25, 0.1742]], "relaxed_in": "r²SCAN+rVV10", "starting_structure": "a calculated one from the Alexandria database"}, "ground_state": {"method": "r²SCAN+rVV10", "program": "dft", "energy_above_hull_meV_per_atom": 0, "magnetic_order": "none"}, "notes_on_the_results": {"notes": ["Every transition is moved up by 0.25 eV, which makes the least direct gap 1.63 eV, as in HSE06. The band gap in HSE06 is 1.35 eV, and without phonons nothing is absorbed between the two.", "The transition across r²SCAN+rVV10's least direct gap, at a point near k = (0.41, 0, 1), is weak: its Kane energy 2|p|²/m is 0.10 eV, as a mean over polarisations (0.00 across c and 0.31 along c). The first transition at that point whose mean Kane energy is 1 eV or more lies 1.26 eV higher.", "Some polarisation reaches 1 per μm at 1.72 eV, and at 1.89 eV all of them do, a spread of 0.17 eV. By axis, it is first reached at 1.89 eV across c and 1.72 eV along c.", "Up to 9 eV, the mean ε₂, smoothed by 0.1 eV, has peaks of 13 at 3.5 eV and 9.5 at 5.1 eV.", "Light of 589 nm lies above the direct gap, so the index there is the real part of a complex one, which we haven't tested and which can change fast with the wavelength. The mean index rises by 0.3360 from 656 to 486 nm, for an Abbe number of 6.6, which doesn't count, since the crystal absorbs at or near those wavelengths.", "Sunlight (AM1.5G) offers 34.7 mA/cm² above the band gap of 1.35 eV, of which a film 500 nm thick on a mirror, with no reflection at its front, absorbs 19.5 by direct transitions. With only the radiative loss of a perfect absorber with that gap, a film's efficiency would be 18.7%.", "The remaining notes are on the crystal's structure and ground state.", "The crystal's relaxation began in space group C2/c with 8 atoms in the primitive cell, and ended within 0.03 Å of the higher symmetry of space group I4_1/amd."]}, "run_times": {"this_property": ["HSE06 single point with band energies (8 atoms, 75 k-points, bands at 6 k-points): 29 s on 16 vCPUs (Intel Xeon).", "r²SCAN+rVV10 single point with independent-particle optics (8 atoms, 75 k-points, 84 bands, k·p interpolation between the k-points): 2.2 min on 4 vCPUs (Intel Xeon).", "r²SCAN+rVV10 single point with independent-particle optics (8 atoms, 75 k-points, 1 k-point for the optics, 14 empty bands): 26 s on 4 vCPUs (Intel Xeon).", "Together these used 18 vCPU-minutes."]}}